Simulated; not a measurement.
{"formula": "Ag4SiO4", "space_group": "P4_2/n", "property": "point defect", "of": {"defect": "Ag vacancy"}, "method": {"name": "HSE06 supercell at one k-point, with the atoms held where r²SCAN left them after a search in PBEsol, and corrected for its size", "program": "VASP 6.6.1, with our DFT code for the band gap and the permittivities, and pydefect 0.10.1 for the correction", "known_error": "This sort of defect wasn't checked systematically, but donors' levels deeper than 0.1 eV were 0.3 eV from measured ones on average, and anion vacancies' 0.5 eV; it binds localised holes less deeply than our study in r²SCAN, by up to 2 eV in the widest gaps."}, "notes": ["Charges from +1 to −1 were calculated, in a supercell of 72 atoms whose images lie 10.5 Å apart. There, at one mean-value k-point, away from Γ, VASP relaxed ten defect structures with PBEsol, and then, with r²SCAN, the best at each charge that the defect held. A relaxation stops, often at its first step in the second functional, once it is predicted to gain under 4 meV more in the first or 8 meV in the second, and that gain is counted. One that runs out of steps may have up to 50 meV left. The size correction (after Kumagai and Oba) uses a static permittivity of 8.6 to 9.1 by axis.", "The remaining notes are on the crystal's structure and ground state.", "r²SCAN puts Cu's and Ag's filled d levels too high, so such a compound's gap is typically 0.8 to 1.5 eV too narrow, and can close."], "caution": "Some of these results are doubtful; see the notes after them.", "structure": {"origin_choice": 2, "cell": {"a": 7.415, "c": 4.758}, "sites": [["Ag", "8g", 0.0733, 0.6389, 0.208], ["Si", "2a", 0.25, 0.25, 0.25], ["O", "8g", 0.0794, 0.1871, 0.0549]], "relaxed_in": "r²SCAN", "starting_structure": "a measured one from the Crystallography Open Database"}, "values": {"host_band_gap_eV": 1.85, "stable_charges": [0, -1], "further_charges_may_be_stable": true, "transition_levels": [{"charges": "0/-1", "above_valence_band_eV": null, "below_conduction_band_eV": null}]}, "ground_state": {"method": "r²SCAN", "program": "our DFT code", "energy_above_hull_meV_per_atom": 0, "magnetic_order": "none"}, "notes_on_the_results": {"notes": ["VASP then ran HSE06 on three of the defect's structures and on the perfect cell, with the atoms held. Those are the states that were stable in r²SCAN or might become so, and the hybrid hasn't tested any other charge. The valence-band top is the perfect cell's highest level, moved by r²SCAN's step from its k-point to the true top, and the gap of 1.8 eV is HSE06's by our DFT code.", "A carrier is widely spread in the hybrid. In so small a cell its exchange with itself and the size correction then make its level too deep, so that isn't settled. In our tests such acceptors came out 0.15 to 0.35 eV deeper than measured.", "As the Fermi level rises through the gap, the defect's charge goes from 0 to −1. (0/−1) isn't settled, and came out 0.33 eV above the valence-band top and 1.52 eV below the conduction-band bottom. No positive state was found to be stable in the gap (but no starting structure put a second hole into the first one's distortion).", "Counting from the valence-band top, the study from r²SCAN's energies, in the same gap, has (0/−1) at 0.50 eV. That study's energy at a charge of 0 isn't plain r²SCAN's, whose self-interaction tends to spread a carrier. The trapped hole's energy is taken from its orbital, as calculated in the same structure without that carrier.", "At a charge of −1, its 3 nearest O (at first 2.12 to 2.58 Å away) move about 0.05 Å outwards. At a charge of 0, with one unpaired electron and 45% of the atoms' spin on one Ag and one O, its 3 nearest O (at first 2.12 to 2.58 Å away) move about 0.05 Å outwards.", "At a charge of 0 a carrier has a wide orbital, which in so small a cell gains up to 0.13 eV too much by exchange with itself, so it may be bound that much less. With self-interaction taken out, the study in r²SCAN traps a hole 0.50 eV from the valence-band top, at a charge of 0. Methods can differ by half an eV or more on such a carrier, even on one structure."]}, "run_times": {"this_property": ["Our DFT code, r²SCAN single point (18 atoms, 45 k-points): 9 s on 4 vCPUs (AMD EPYC).", "Our DFT code, HSE06 single point with band energies (18 atoms, 54 k-points, bands at 2 k-points): 82 s on 16 vCPUs (AMD EPYC).", "Our DFT code, r²SCAN single point with band energies (18 atoms, 64 k-points, bands at 4 k-points): 10 s on 4 vCPUs (AMD EPYC).", "Our DFT code, r²SCAN DFPT Γ-point phonons, permittivity and Born charges with their ground state (18 atoms, 90 k-points, further k-points of its own for the field's response): 4.6 min on 4 vCPUs (Intel Xeon 6975P-C).", "pydefect, finite-size charge corrections, 13 runs: 2 to 4 s each on 4 vCPUs, summing to 30 s.", "Its runs, timed or not, include those on the perfect crystal, and the semilocal search for the defect's structures."]}}